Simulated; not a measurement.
{"formula": "Hf4Al3", "space_group": "P6/mmm", "property": "vacancy", "of": {"defect": "Hf vacancy", "site": ["Hf", "2e", 0, 0, 0.2401], "charge": 0}, "method": {"name": "r²SCAN supercell, relaxed in a fixed cell", "program": "dft", "known_error": "In 25 pure metals the vacancy's energy was 0.3 eV from the measured one on average and up to 1.1 eV off; no alloy or metallic compound was checked, and of magnetic compounds only two oxides, whose O vacancies were 0.3 and 0.9 eV too high."}, "notes": ["It is in a supercell of 56 atoms that repeats every 10.7 Å.", "Its cell was run without spin, so no moment was looked for.", "In the compound the chemical potential of Hf is at most its element's, and wherever it is lower, the vacancy costs less by as much.", "An element's sites are numbered in the order in which the structure lists them.", "The values leave out spin–orbit coupling."], "structure": {"cell": {"a": 5.338, "c": 5.404}, "sites": [["Hf", "2c", "1/3", "2/3", 0], ["Hf", "2e", 0, 0, 0.2401], ["Al", "3g", 0.5, 0, 0.5]], "relaxed_in": "r²SCAN", "starting_structure": "a calculated one from the Materials Project"}, "values": {"formation_energy_with_its_atom_put_in_its_element_eV": 2.83, "the_same_with_no_atom_moved_eV": 3.43, "element_as": "hcp Hf (space group P6_3/mmc)", "change_of_net_moment_muB": null}, "ground_state": {"method": "r²SCAN", "program": "dft", "energy_above_hull_meV_per_atom": 0, "magnetic_order": "none"}, "notes_on_the_results": {"notes": ["Of the sites that DFT relaxed, the cheapest is Hf2.", "Relaxing moves the nearest atoms: 2 Hf by 0.33 Å inwards on average; 6 Al by 0.01 Å outwards.", "A learned potential (PET-OMat) gave DFT its first guess, and found no other low minimum by pushing the atoms around this vacancy. From the undistorted crystal, DFT reached the same energy. A further site was relaxed only with that potential, which puts Hf1 higher, though it can misrank them."]}, "run_times": {"this_property": ["The learned potential PET-OMat, relaxations of a supercell with a vacancy (55 atoms, 2 defect positions): 31 s on 16 vCPUs (AMD EPYC).", "r²SCAN relaxation in a fixed cell, 3 runs (3×3×3 k-mesh): from 40 s (56 atoms, 4 steps) to 50 s (55 atoms, 6 steps) on 16 vCPUs (AMD EPYC), summing to 2.2 min.", "r²SCAN single point, 2 runs (7 atoms): 8 s (6×6×6 k-mesh) and 19 s (12×12×12 k-mesh) on 4 vCPUs (AMD EPYC).", "r²SCAN single point, 2 runs (55 atoms): 32 s (3×3×3 k-mesh) and 2.2 min (6×6×6 k-mesh) on 16 vCPUs (AMD EPYC).", "Together these used 89 vCPU-minutes.", "Its runs, timed or not, include those on the perfect crystal, but not any shared ones behind its element's energy."]}}